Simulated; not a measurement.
{"formula": "AuSe6Cl2", "space_group": "P-1", "property": "band gap", "method": {"name": "HSE06, without phonons or spin–orbit coupling", "program": "dft", "known_error": "We have no test on such magnets, and in our tests on 44 magnetic insulators of 3d metals HSE06 missed the measured gap by 0.7 eV on average."}, "notes": ["Whether the gap is direct is judged in the zone of the magnetic cell, which is twice as large as the crystal's primitive cell and folds its bands.", "HSE06 with spin–orbit coupling isn't set up here for magnets.", "Spin–orbit coupling, which is left out, may change this gap.", "The remaining notes are on the crystal's structure and ground state.", "A non-collinear magnetic order, of which none was calculated, may be lower.", "r²SCAN+rVV10 can choose the wrong magnetic order, or give one to a crystal that really has none."], "structure": {"cell": {"a": 4.242, "b": 7.648, "c": 7.933, "alpha": 67.97, "beta": 84.12, "gamma": 85.08}, "sites": [["Au", "1a", 0, 0, 0], ["Se", "2i", 0.051, 0.5235, 0.7645], ["Se", "2i", 0.1824, 0.7273, 0.2808], ["Se", "2i", 0.1564, 0.2254, 0.478], ["Cl", "2i", 0.4011, 0.866, 0.8318]], "relaxed_in": "r²SCAN+rVV10", "starting_structure": "a calculated one, made by putting other elements into a structure from the Materials Project or the Crystallography Open Database and relaxing it with the learned potential PET-OMat"}, "values": {"band_gap_eV": 1.04, "gap_type": "indirect", "least_direct_gap_eV": 1.15, "band_gap_with_spin_orbit_eV": null, "sizes_of_the_largest_moments_within_atomic_spheres_μB": {"Au": 0.36, "Cl": 0.11}}, "ground_state": {"method": "r²SCAN+rVV10", "program": "dft", "energy_above_hull_meV_per_atom": 46, "band_gap_eV": 0.37, "band_gap_with_spin_orbit_eV": 0.37, "magnetic_order": "antiferromagnetic"}, "run_times": {"this_property": ["HSE06 single point with band energies (18 atoms, 3×3×3 k-mesh, bands at 12 k-points, spin-polarised): 38 s on 32 vCPUs (AMD EPYC)."]}}